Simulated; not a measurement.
{"formula": "GeS", "space_group": "R3m", "property": "band gap", "method": {"name": "HSE06, without phonons or spin–orbit coupling, but for the values that name the coupling", "program": "dft", "known_error": "In our tests on 27 semiconductors to which it gave under 1 eV, HSE06 missed the measured gap by 0.2 eV on average."}, "notes": ["HSE06's band edges were sought on its k-mesh, at points where the ground state's bands lie at or near their edges, and where its own levels pointed to a narrower gap. So a place that symmetry doesn't fix is usually taken from those bands, and is only rough.", "Coordinates of k are in the reciprocal axes of the conventional cell."], "values": {"band_gap_eV": 0.62, "gap_type": "indirect", "valence_top_at": "near k = (0.06, 0, 1.43)", "conduction_bottom_at": "zone-boundary point k = (0.5, 0, 0.5)", "least_direct_gap_eV": 0.74, "least_direct_gap_at": "zone-boundary point k = (0.5, 0, 0.5)", "band_gap_with_spin_orbit_eV": 0.59}, "measured": ["Measured on GeS (orthorhombic, Pnma): band gap 1.8 eV.", "Measured on GeS (orthorhombic): band gap 1.6 eV (indirect).", "Measured on GeS (Pnma): smallest direct gap 1.59 eV (single crystal, 295 K, photoreflectance).", "Measured on GeS (Pnma): smallest direct gap 1.7 eV (single crystal, 20 K, photoreflectance).", "Measured on GeS (Pnma): smallest direct gap 1.6 eV (single crystal, room-temperature absorption)."], "structure": {"cell": {"a": 3.743, "c": 10.16}, "sites": [["Ge", "3a", 0, 0, 0], ["S", "3a", 0, 0, 0.4586]], "relaxed_in": "r²SCAN+rVV10", "starting_structure": "a calculated one from the Alexandria database"}, "ground_state": {"method": "r²SCAN+rVV10", "program": "dft", "energy_above_hull_meV_per_atom": 97, "band_gap_eV": 0.45, "magnetic_order": "none"}, "notes_on_the_results": {"notes": ["The gap with spin–orbit coupling is HSE06's, less the 0.03 eV that the coupling takes from the gap in r²SCAN on this structure.", "The remaining notes are on the crystal's structure and ground state.", "Another structure of this formula, a measured one (COD 2107064) in space group Pnma, lies 77 meV per atom below the crystal."]}, "run_times": {"this_property": ["HSE06 single point with band energies (2 atoms, 7×7×7 k-mesh, bands at 6 k-points): 5 s on 16 vCPUs (AMD EPYC).", "r²SCAN single point, 2 runs (2 atoms): 5 s (6×6×6 k-mesh) and 7 s (1,024 k-points) on 4 vCPUs (Intel Xeon).", "r²SCAN single point with band energies, 3 runs (2 atoms, 675 k-points): from 8 s (bands at 27 k-points) to 16 s (bands at 288 k-points) on 4 vCPUs (Intel Xeon), summing to 32 s.", "r²SCAN+SOC single point with band energies (2 atoms, 7×7×7 k-mesh, with a search for the band edges over many further k-points): 14 s on 4 vCPUs (Intel Xeon).", "Together these used 5.2 vCPU-minutes.", "Of these, the runs added for a study of the band edges with spin–orbit coupling (methods run: r²SCAN, r²SCAN+SOC) used 3.9 vCPU-minutes.", "A calculation may also rest on runs that weren't added for it."]}}